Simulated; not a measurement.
{"material": "amorphous Ge₄₂Sb₇Te₃₀Se₂₁", "family": "selector and phase-change alloys", "design": {"base": "Ge", "second": "Se", "second_percent": 21, "third": "Te", "third_percent": 30, "fourth": "Sb", "fourth_percent": 7}, "nominal_atomic_percent": {"Ge": 42.0, "Sb": 7.0, "Se": 21.0, "Te": 30.0}, "method": "One cell of this glass, which learned potentials quenched from the melt and DFT then relaxed. One cell's values scatter about the glass's. The melts were cooled under a load, which was chosen to bring six trial glasses near their measured densities. So fast a quench leaves more disorder than a real glass has, and the composition may really crystallise or unmix. VASP then calculated the cells in r²SCAN+rVV10 at one k-point, without spin. A cell counts as relaxed if no force is over 0.15 eV/Å. A learned potential proposes how the ions follow a strain or a field, and directions in which it slides are pinned. That can leave one cell's modulus a fifth too high. The moduli are Voigt's averages, an upper bound. Neighbours are counted within 0.4 Å of the sum of their covalent radii but not across four-membered rings, and their means are over the atoms. The mean bond length averages each kind of bond's median. The formation energy is from the elements' crystals and molecules, whose runs had their own cutoff and k-meshes, with no correction. The electrons' responses are plain r²SCAN's. The spectrum is of independent electrons on a finer mesh, with the empty bands raised by HSE06's shift. Tauc's line is fitted where α is 100,000 to 400,000 per cm. The index is at 1550 nm, from that spectrum alone. The index leaves out the defects' absorption, below the Tauc gap or under 0.25 eV in r²SCAN. A nearly gapless cell's index can be a fifth from the others'.", "check_against_measurements": {"summary": "Against measurements on chalcogenide films and glasses, this method's mean error, and its root-mean-square error in a change, were: density 3% low and 4% (32 cases, and 1 with no value); Young's modulus 14% low and 20% (32 cases); index 7% high and 11% (18 cases); dielectric constant κ 4% high and 24% (8 cases, and 2 with no value); Tauc gap 22% low and 29% (27 cases). Over amorphous materials of all sorts, they were 1% high and 2% for 50 bond lengths, and 1% high and 13% for 53 coordination numbers. Between like materials the Tauc gap did no better than predicting no change. There were too few cases to judge dielectric constant κ. No formation energy or thermal conductivity was compared.", "properties": {"density": {"bar": "met", "least_change_taken_as_resolved": "10%"}, "Young's modulus": {"bar": "missed, with an error in a change of 20%, against a bar of 13% and 44% for predicting no change", "least_change_taken_as_resolved": "22%"}, "refractive index": {"bar": "missed, with an error in a change of 11%, against a bar of 3.5% and 22% for predicting no change", "least_change_taken_as_resolved": "13%"}, "mean bond length": {"bar": "missed, with an error in a change of 2.7% among films, against a bar of 2% and 22% for predicting no change", "least_change_taken_as_resolved": "4%"}, "mean coordination number": {"bar": "missed, with an error in a change of 13% (15% among films), against a bar of 10% and 69% for predicting no change", "least_change_taken_as_resolved": "17%"}}, "failed": {"Tauc gap, between like materials": "an error in a change of 29%, against a bar of 9% and 24% for predicting no change"}}, "atoms_in_the_cell": {"Ge": 42, "Sb": 6, "Se": 21, "Te": 30}, "density_g_per_cm3": 5.324, "youngs_modulus_gpa": 29.438, "mean_coordination": 2.909, "mean_bond_length_angstrom": 2.635, "formation_energy_ev_per_atom": -0.024, "bulk_modulus_gpa": 22.114, "shear_modulus_gpa": 11.516, "failures": [], "structure_from_the_learned_potential": {"cubic_cell_side_angstrom": 14.215, "positions_angstrom": {"Ge": [[10.047, 2.78, 3.198], [3.454, 5.151, 6.07], [1.996, 7.639, 8.99], [10.336, 2.101, 8.312], [4.536, 8.291, 4.491], [6.832, 8.217, 5.631], [2.645, 2.393, 10.219], [9.048, 9.102, 8.735], [13.632, 2.238, 1.919], [10.9, 13.031, 9.884], [3.307, 10.152, 13.264], [3.466, 5.695, 8.564], [4.526, 11.929, 6.477], [12.346, 0.127, 1.764], [0.94, 2.001, 6.829], [1.179, 7.878, 11.284], [9.177, 0.365, 13.804], [3.848, 0.662, 11.523], [8.182, 5.464, 7.433], [11.889, 5.475, 10.354], [12.096, 10.887, 3.137], [11.314, 13.359, 14.007], [5.107, 3.981, 4.448], [11.867, 7.971, 2.301], [13.429, 10.436, 13.442], [8.767, 2.567, 0.952], [9.857, 5.917, 13.555], [7.732, 7.028, 1.857], [9.376, 2.616, 10.505], [3.815, 7.735, 2.191], [2.573, 11.75, 10.856], [1.826, 4.709, 1.645], [10.369, 10.255, 6.871], [3.276, 13.672, 7.988], [13.488, 5.377, 5.413], [5.201, 9.168, 8.917], [5.82, 0.347, 0.79], [1.532, 7.621, 0.941], [6.622, 7.29, 12.36], [13.689, 6.243, 11.982], [5.792, 11.435, 2.805], [8.531, 2.799, 5.336]], "Sb": [[0.032, 2.288, 10.909], [0.905, 4.273, 13.119], [4.204, 0.73, 4.101], [7.12, 3.967, 10.783], [11.699, 13.724, 6.016], [13.631, 9.172, 5.243]], "Se": [[13.068, 4.08, 0.537], [13.973, 7.095, 3.465], [5.593, 6.852, 8.425], [6.011, 13.48, 5.334], [8.494, 8.08, 13.865], [12.425, 1.062, 8.611], [13.604, 12.841, 3.071], [6.424, 10.457, 7.263], [6.857, 1.841, 2.364], [7.82, 4.388, 13.931], [2.956, 9.757, 8.404], [0.396, 10.116, 11.19], [3.253, 2.048, 7.903], [2.958, 7.661, 12.901], [10.312, 3.967, 6.746], [10.263, 0.327, 2.896], [4.014, 13.412, 1.884], [1.456, 3.983, 5.237], [1.254, 13.146, 9.101], [2.657, 7.338, 5.611], [3.618, 4.553, 10.712]], "Te": [[7.932, 9.329, 3.441], [13.947, 7.536, 7.733], [12.752, 13.233, 11.886], [12.597, 2.979, 4.19], [2.142, 13.567, 12.908], [9.647, 10.618, 10.903], [10.216, 5.875, 2.231], [8.683, 0.202, 11.192], [5.193, 13.341, 9.956], [12.511, 7.831, 13.769], [5.312, 9.457, 0.799], [12.562, 11.514, 7.667], [3.491, 10.69, 4.279], [14.125, 4.446, 9.094], [6.005, 9.779, 11.296], [5.265, 2.077, 13.167], [7.387, 5.371, 4.709], [4.534, 5.149, 1.97], [11.097, 8.042, 5.593], [9.967, 11.788, 4.7], [1.816, 14.034, 5.292], [10.724, 11.017, 0.792], [7.479, 12.67, 0.236], [6.628, 3.366, 8.016], [11.306, 3.308, 12.031], [1.305, 10.307, 1.093], [8.608, 6.363, 10.659], [9.122, 0.173, 7.048], [1.947, 2.008, 1.741], [11.511, 8.846, 9.853]]}}, "structure_relaxed_by_dft": {"cubic_cell_side_angstrom": 14.245, "positions_angstrom": {"Ge": [[9.975, 2.769, 3.228], [3.525, 5.265, 6.02], [1.978, 7.644, 9.027], [10.718, 2.006, 8.216], [4.663, 8.386, 4.613], [7.035, 8.293, 5.636], [2.711, 2.466, 10.322], [9.143, 8.932, 8.708], [13.653, 2.281, 1.878], [10.696, 12.889, 9.92], [3.213, 10.215, 13.414], [3.488, 5.739, 8.517], [4.657, 12.13, 6.524], [12.364, 0.166, 1.663], [0.483, 2.127, 6.899], [1.186, 7.855, 11.359], [9.152, 0.379, 13.802], [3.816, 0.639, 11.59], [8.25, 5.404, 7.552], [11.934, 5.445, 10.391], [12.146, 10.868, 3.027], [11.308, 13.385, 13.947], [5.296, 4.046, 4.609], [11.74, 7.955, 2.452], [13.494, 10.477, 13.601], [8.784, 2.609, 0.892], [9.819, 5.921, 13.458], [7.703, 7.026, 1.746], [9.664, 2.496, 10.407], [3.82, 7.783, 2.332], [2.543, 11.646, 10.91], [1.862, 4.689, 2.411], [10.267, 10.287, 6.756], [3.134, 13.615, 8.012], [13.601, 5.456, 5.317], [5.217, 9.214, 8.901], [5.778, 0.379, 0.846], [1.494, 7.563, 1.041], [6.526, 7.242, 12.436], [13.668, 6.273, 12.071], [5.876, 11.487, 2.813], [8.512, 2.728, 5.597]], "Sb": [[0.162, 2.412, 11.151], [1.018, 4.369, 13.196], [3.982, 0.842, 4.15], [7.33, 3.736, 10.757], [11.801, 13.646, 5.693], [13.637, 9.319, 5.34]], "Se": [[13.181, 4.193, 0.543], [13.966, 7.169, 3.448], [5.63, 6.935, 8.247], [5.946, 13.855, 5.475], [8.462, 8.12, 13.842], [12.836, 0.927, 8.36], [13.601, 12.89, 2.996], [6.452, 10.656, 7.357], [6.909, 1.841, 2.359], [7.794, 4.411, 13.897], [2.946, 9.787, 8.471], [0.396, 10.109, 11.294], [2.918, 1.919, 7.977], [2.952, 7.704, 13.007], [10.43, 3.954, 6.756], [10.25, 0.342, 2.806], [4.026, 13.445, 2.006], [1.591, 4.128, 5.016], [1.186, 12.861, 9.058], [2.711, 7.469, 5.674], [3.889, 4.578, 10.618]], "Te": [[7.979, 9.325, 3.29], [13.946, 7.503, 7.726], [12.644, 13.308, 11.758], [12.578, 2.993, 4.147], [2.014, 13.589, 12.885], [9.639, 10.507, 10.897], [10.191, 5.808, 2.116], [8.664, 0.155, 11.166], [5.116, 13.415, 9.887], [12.533, 7.899, 13.849], [5.288, 9.559, 0.853], [12.568, 11.433, 7.444], [3.61, 10.809, 4.439], [14.22, 4.422, 9.135], [5.982, 9.735, 11.31], [5.128, 2.103, 13.278], [7.527, 5.537, 4.869], [4.576, 5.146, 2.202], [11.114, 8.044, 5.49], [9.956, 11.774, 4.506], [1.704, 14.022, 5.456], [10.723, 11.051, 0.721], [7.384, 12.724, 0.134], [6.669, 3.275, 7.964], [11.364, 3.285, 12.162], [1.307, 10.252, 1.267], [8.499, 6.299, 10.703], [9.282, 0.217, 6.933], [1.973, 2.048, 1.743], [11.64, 8.847, 9.735]]}}, "run_times": ["melt and quench on a learned NEP in LAMMPS, and an anneal on PET-MAD-S 1.6, 6 runs (99 to 101 atoms): 1,064 to 1,320 s each on 4 vCPUs (AMD EPYC).", "r²SCAN+rVV10 relaxation in VASP, 6 runs (99 to 101 atoms): 327 to 1,062 s each on 16 vCPUs (AMD EPYC, Intel Xeon).", "r²SCAN response to a field in VASP, with no result, 2 runs: 60 to 10,186 s each on 16 vCPUs (AMD EPYC, Intel Xeon).", "r²SCAN+rVV10 elastic constants in VASP, 6 runs (99 to 101 atoms): 759 to 1,100 s each on 16 vCPUs (AMD EPYC, Intel Xeon).", "HSE06 levels in VASP, 4 runs (99 to 101 atoms): 151 to 241 s each on 16 vCPUs (AMD EPYC, Intel Xeon).", "r²SCAN optical spectrum in VASP, 4 runs (99 to 101 atoms): 382 to 635 s each on 16 vCPUs (AMD EPYC, Intel Xeon).", "r²SCAN response to a field in VASP, 2 runs (101 atoms): 2,544 to 2,712 s each on 16 vCPUs (AMD EPYC, Intel Xeon).", "r²SCAN+rVV10 force constants in VASP, 2 runs (101 atoms): 613 to 711 s each on 16 vCPUs (AMD EPYC)."]}